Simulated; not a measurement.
{"formula": "SrBi2As2", "space_group": "R-3m", "property": "plasma frequency and Fermi velocity", "method": {"name": "r²SCAN+rVV10", "program": "The DFT code and BoltzTraP2 26.3.1", "known_error": "In our tests on 28 metals, its plasma frequencies missed the measured ones by 13% in the median and were mostly too high, most of all in the magnets Fe and FeSn, at 1.7 and 2.6 times the measured."}, "notes": ["BoltzTraP2 interpolated the bands from 396 irreducible k-points. The sums over the Fermi surface are at 300 K, without spin–orbit coupling. The plasma frequency is Drude's, unscreened. All electrons are taken to have one mean free path λ, which isn't calculated. Correlations that make electrons heavier are left out."], "structure": {"cell": {"a": 4.591, "c": 24.702}, "sites": [["Sr", "3a", 0, 0, 0], ["Bi", "6c", 0, 0, 0.2133], ["As", "6c", 0, 0, 0.4082]], "relaxed_in": "r²SCAN+rVV10", "starting_structure": "a calculated one from the Alexandria database"}, "values": {"plasma_frequency_eV": 3.96, "rms_fermi_velocity_1e5_m_per_s": 7.8, "resistivity_times_mean_free_path_1e-16_ohm_m2": 25.4, "lowest_plasma_frequency_eV": 1.43, "highest_plasma_frequency_eV": 4.75, "resistivity_times_mean_free_path_along_best_axis_1e-16_ohm_m2": 18.0, "resistivity_times_mean_free_path_along_worst_axis_1e-16_ohm_m2": 146}, "ground_state": {"method": "r²SCAN+rVV10", "program": "dft", "energy_above_hull_meV_per_atom": 138, "magnetic_order": "none"}, "notes_on_the_results": {"notes": ["The plasma frequency is 4.75 eV in the ab plane and 1.43 along c, with a root mean square of 3.96. On their own k-mesh, these sums have 0.30 states per eV and atom at the Fermi level.", "The resistivity times λ is 18.0 × 10⁻¹⁶ Ω m² in the ab plane and 146 along c, with a harmonic mean of 25.4."]}, "run_times": {"this_property": ["r²SCAN+rVV10 single point with band energies, 2 runs (5 atoms, 338 k-points): 12 s (bands at 58 k-points) and 16 s (bands at 144 k-points) on 4 vCPUs (AMD EPYC).", "r²SCAN+rVV10 single point with band energies, 3 runs (5 atoms, 338 k-points): from 10 s (bands at 396 k-points) to 13 s (bands at 320 k-points) on 16 vCPUs (AMD EPYC), summing to 33 s.", "BoltzTraP2, band interpolation and Boltzmann transport, 3 runs (5 atoms, 4 bands): from 5 s (144 irreducible k-points) to 6 s (396 irreducible k-points) on 4 vCPUs (Intel Xeon), summing to 17 s.", "Together these used 12 vCPU-minutes."]}}